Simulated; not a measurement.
{"step": "CNH* → CN* + H*", "face": "W(110)", "about": "Part of a network of reactions for the thermal atomic layer deposition of W on itself. The slab was cut from the crystal at rev-vdW-DF2's lattice (a = 3.172 Å), and is 6.7 Å thick, with its lowest 50% of atoms held. In rev-vdW-DF2's tests of this slab with Cl, CO and an adatom, a finer k-mesh than the energies' moved an energy of adsorption by up to 0.04 eV (2.1%), a wider cell (where the site was the same) by 0.010 eV (0.5%), and more held layers by 0.02 eV (0.8%), where the percentages are of those energies' mean size.", "method": "Plane-wave PAW DFT in our DFT code. rev-vdW-DF2 made the structures and vibrations, from starts that learned potentials proposed, and r²SCAN+rVV10, optB88-vdW and RPBE are single points on those structures. optB88-vdW is close kin to rev-vdW-DF2, so their agreement shows little, and RPBE has no dispersion, so it binds large fragments too weakly. A star marks what is adsorbed. Each fragment is alone in its cell on a clean face, where a film that grows is crowded and rough. Energies are electronic, with no zero-point energy unless they say so. The slab is W64, with its lowest 32 atoms held, in a cell of 1.14 nm² by 22.5 Å, with a dipole correction. Its k-mesh is 3×3 for structures and 3×3 for energies, which are extrapolated from a Gaussian smearing of 0.2 eV. Each energy had a search for lower electronic states. rev-vdW-DF2's also tested for a magnet, and the other methods have spin only where it found one. Wavenumbers are with the slab held still, so by the reduced mass the stretch of a bond to one of its atoms is too low, by up to about half where that atom is much the lighter. Reactants and products are each at their lowest found, and apart, from runs that aren't among those timed here. Atoms count as bonded within 1.22 times the sum of their covalent radii plus 0.1 Å, and hollows of different stacking aren't told apart.", "search": "The learned potential PET-MAD began 18 scans and 40 guesses with the bonds half made, and refined the lowest, which it also tried at 24 other places. Another learned potential climbed from 32 copies of the lowest tops. DFT tried 2 of the lowest paths, and a lower one may exist. Moves between sites and conformers are taken to be faster than the step. One calculator jumped between all these structures, which is the likely cause of any warning on its trajectory's energy.", "known_errors": ["Against 15 barriers of small molecules on Ru, Rh, Ir and NiAl, derived from measurements (three are those of functionals that match molecular beams, one of them RPBE), the mean absolute error was 0.41 eV (46% of the mean size) in rev-vdW-DF2, 0.50 (55%) in r²SCAN+rVV10, 0.35 (39%) in optB88-vdW and 0.16 (18%) in RPBE. On average rev-vdW-DF2 put the 7 from the gas 0.56 eV (77%) too low, the 5 splittings on the surface 0.29 eV (31%) too low and the 3 recombinations 0.28 eV (22%) too high. In rev-vdW-DF2, 29 differences between them of over 0.2 eV (0.87 on average) were 58% off, and 86% had the right sign. So rev-vdW-DF2 missed our pass mark (0.2 eV and 25%, with differences under 50% off and 85% right in sign). RPBE met it. Trends between faces are barely tested. No measured case had a halogen, a precursor or a large ligand, or was on Mo or a silicide.", "A random 162 steps were searched again on PET-MAD alone, about three times as hard and from another seed. In rev-vdW-DF2 its top was over 0.1 eV lower (about 14% of a typical barrier) in 24, and that much higher in 11. Only 10 of the lower ones were converged saddles that lead to the products, and those were at most 0.5 eV lower.", "As a test of the program alone, VASP made r²SCAN+rVV10 single points on the same structures for 1099 steps of smaller fragments without spin. Its barriers differed from our DFT code's by a mean 0.004 eV (0.6% of their mean size), and by at most 0.03."], "outcome": "The top is a saddle that was converged on DFT's forces, with a negative curvature along its mode. DFT relaxations from its two sides gave the structures before and after it. Those could stop at 0.05 eV/Å, so either may be a shelf and no true minimum.", "top_above_the_reactants_eV": {"rev-vdW-DF2": 0.99, "r²SCAN+rVV10": 1.06, "optB88-vdW": 0.99, "RPBE": 0.9, "range": "0.16 eV, 16% of their mean size (0.07 eV without RPBE)"}, "reaction_energy_eV": {"rev-vdW-DF2": -0.83, "r²SCAN+rVV10": -0.95, "optB88-vdW": -0.81, "RPBE": -0.83, "range": "0.14 eV, 16% of their mean size (0.14 eV without RPBE)", "signs": "agree"}, "rates": {"about": "By transition-state theory, at kT/h over the highest in free energy of the top and the two sides, with no tunnelling, diffusion or count of equivalent paths. Where two fragments meet, a constant is per site, and is to be multiplied by both coverages. The adsorbate's atoms vibrate harmonically on a rigid slab, with imaginary modes and those under 50 cm⁻¹ raised to that, which understates the entropy of what is loosely bound.", "°C": [200, 300, 400], "forward": {"rev-vdW-DF2_zero_point_change_to_the_top_eV": -0.17, "rev-vdW-DF2_prefactor_over_the_top_at_300_°C_per_s": "9.0e+12", "log10_rate_constant_per_s": {"rev-vdW-DF2": [4.2, 5.8, 6.9], "r²SCAN+rVV10": [3.5, 5.2, 6.4], "optB88-vdW": [4.2, 5.8, 6.9], "RPBE": [5.1, 6.5, 7.6], "range": [1.6, 1.3, 1.2], "range_without_RPBE": [0.7, 0.6, 0.5]}}, "backward": {"rev-vdW-DF2_zero_point_change_to_the_top_eV": -0.05, "rev-vdW-DF2_prefactor_over_the_top_at_300_°C_per_s": "1.6e+13", "log10_rate_constant_per_s": {"rev-vdW-DF2": [-5.7, -2.3, 0.0], "r²SCAN+rVV10": [-7.7, -4.0, -1.4], "optB88-vdW": [-5.6, -2.2, 0.1], "RPBE": [-4.8, -1.6, 0.7], "range": [2.9, 2.4, 2.1], "range_without_RPBE": [2.1, 1.8, 1.5]}}}, "in_rev-vdW-DF2": {"apart": {"CNH*": "C to 3 W; N to 3 W", "CN*": "C to 3 W; N to 3 W", "H*": "H to 3 W"}, "along_the_path": {"before": {"eV_against_the_top_on_the_structures_mesh": -0.85, "parting_N2–H3_Å": 1.02, "bonded": "C to 3 W; N to 2 W"}, "top": {"eV_against_the_top_on_the_structures_mesh": 0.0, "parting_N2–H3_Å": 1.34, "bonded": "C to 3 W; N to 2 W; H to 1 W"}, "after": {"eV_against_the_top_on_the_structures_mesh": -1.04, "parting_N2–H3_Å": 2.36, "bonded": "C to 3 W; N to 2 W; H to 3 W"}}, "at_the_top": {"bonds_to_the_slab_Å": {"C1–W(s)": [2.02, 2.25, 2.32], "N2–W(s)": [2.25, 2.35], "H3–W(s)": [1.94]}, "own_bonds_Å": {"C1–N2": 1.31, "N2–H3": 1.34}, "bader_charge_e": -1.24, "bader_charges_e": {"C1": -0.17, "N2": -1.12, "H3": 0.06}, "work_function_eV": {"clean": 5.02, "with_it": 5.11}, "d_band_centre_of_the_bonded_atoms_when_clean_eV": 0.0, "largest_move_of_a_slab_atom_Å": 0.09, "wavenumbers_cm-1": "1236i 265 295 377 414 517 681 1341 1420", "structure_Å": "C1 0.00 0.00 1.41; N2 -1.09 -0.56 1.86; H3 -2.29 0.00 1.62; W(s) 1.26 0.82 0.06; W(s) -0.56 -1.80 0.07; W(s) -1.56 0.85 0.04"}}, "run_times": ["a search for a fragment's poses with the learned potential PET-MAD (67 atoms): 133 s on 16 vCPUs (Intel Xeon).", "a search for a step's saddles with the learned potential PET-MAD (67 atoms): 487 s on 16 vCPUs (Intel Xeon).", "rev-vdW-DF2 search for a saddle and its ends in our DFT code, with the learned potential PET-MAD choosing the steps (67 atoms): 2,320 s on 16 vCPUs (Intel Xeon).", "rev-vdW-DF2 relaxation of a slab in our DFT code (64 atoms): 78 s on 16 vCPUs (Intel Xeon).", "rev-vdW-DF2 single point on a slab in our DFT code, with a search for lower electronic states, 3 runs (64 to 67 atoms): 35 to 852 s each on 16 vCPUs (AMD EPYC, Intel Xeon).", "r²SCAN+rVV10 single point on a slab in our DFT code, with a search for lower electronic states, 2 runs (64 to 67 atoms): 196 to 625 s each on 16 vCPUs (Intel Xeon).", "optB88-vdW single point on a slab in our DFT code, with a search for lower electronic states, 2 runs (64 to 67 atoms): 75 to 108 s each on 16 vCPUs (AMD EPYC, Intel Xeon).", "RPBE single point on a slab in our DFT code, with a search for lower electronic states, 2 runs (64 to 67 atoms): 36 to 86 s each on 16 vCPUs (AMD EPYC, Intel Xeon).", "searches for saddles and their ends with a learned potential, and not DFT (67 atoms): 18 s on one shared H100.", "rev-vdW-DF2 force constants of an adsorbate by finite differences in our DFT code (67 atoms): 454 s on 16 vCPUs (AMD EPYC)."]}